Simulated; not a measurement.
{"material": "amorphous Y₂Zr₂O₇ on GaN", "family": "amorphous insulators on GaN and silicon carbide", "design": {"channel": "GaN", "host": "Y", "guest": "Zr", "share": 0.5, "nitrogen": 0}, "what": "one periodic stack of amorphous Y₂Zr₂O₇ and GaN(0001), with two interfaces", "formula": "Ga120Y18Zr18H18N120O72", "method": "Quenched from the melt with the learned potential PET-MAD, and partly relaxed in r²SCAN with the channel's inner planes held. The barriers use this stack's line-up, HSE06 edges for the channel, and dielectric-dependent PBE0 edges for the vibrating glass. The channel is two mirrored halves, whose backs are capped with hydrogen and face each other across a gap.", "check_against_measurements": {"summary": "Barriers for holes were compared with 18 photoemission values from three groups, mostly of simple oxides on GaN. A change of insulator within one group's values was 0.63 eV off, against 1.03 eV for predicting no change, but among the metal oxides alone it was hardly better than predicting no change. Barriers for electrons failed the same check (1.6 eV off, no better than no change), and oxynitrides, the interface's own dipole and the other properties are unchecked.", "properties": {"barrier for holes": {"bar": "missed, with an error in a change of 0.63 eV, where 0.5 was allowed and predicting no change gives 1.03", "least_change_taken_as_resolved": "0.65 eV"}}, "failed": {"barrier for electrons": "an error in a change of 1.63 eV, against a bar of 0.50 and 1.60 for predicting no change"}}, "known_limit": "Against 12 measured cases on GaN and SiC, ten of this method's conduction edges were within about 0.8 eV, as often high as low. MgO's was about 3 eV too low, and that of an oxide of Al and Ti 1.5 eV too high. So a change in the barrier for electrons between insulators was no better than predicting none.", "caveats": ["By our own rule, a cell is partly crystallised if its cations' strongest Bragg peak is over half a perfect crystal's. Glassy ones have 0.15 to 0.4 of it, and some lie between.", "The hybrid's gaps of these glasses can miss those of real films by about 2 eV either way. Silica's is 9.9 eV against a measured 8.9 (Afanas'ev and Stesmans, 2000), and MgO's barriers on GaN are 2.3 eV for holes and 0.1 for electrons, against a measured 1.2 and 2.8 (Supardan and colleagues, 2019)."], "against_photoemission": "This very pair wasn't compared. In the check's ZrO₂ on GaN, the insulator's conduction edge over the channel's valence edge is 0.32 eV below one group's measured value, and the barrier for holes is 0.75 eV above one group's measured value. This design may miss by another amount.", "quench_ps": 13.8, "partly_crystallised": false, "strongest_bragg_peak_of_the_cations": 0.339, "barriers_ev": {"electrons": 1.071, "holes": 1.5}, "r2scan_gap_at_one_k_point_ev": 2.284, "largest_force_left_ev_angstrom": 0.083, "structure_from_learned_potential": {"lattice_angstrom": [[9.567, 5.524, 0.0], [-9.567, 5.524, 0.0], [0.0, 0.0, 45.15]], "sites_fractional": [["Ga", 0.9995, 0.4947, 0.6191], ["Ga", 0.1673, 0.8284, 0.6221], ["Ga", 0.9992, 0.9964, 0.6194], ["Ga", 0.1659, 0.326, 0.6223], ["Ga", 0.3326, 0.6576, 0.6212], ["Ga", 0.3293, 0.1598, 0.6187], ["Ga", 0.4996, 0.4932, 0.6223], ["Ga", 0.6684, 0.8285, 0.6219], ["Ga", 0.4993, 0.9936, 0.6226], ["Ga", 0.6631, 0.3279, 0.619], ["Ga", 0.8326, 0.6647, 0.6179], ["Ga", 0.8322, 0.1616, 0.6253], ["N", 0.1671, 0.6614, 0.607], ["N", 0.3338, 0.9935, 0.607], ["N", 0.1642, 0.1622, 0.606], ["N", 0.3313, 0.4915, 0.6074], ["N", 0.5001, 0.8278, 0.6082], ["N", 0.4973, 0.3274, 0.6063], ["N", 0.6647, 0.6625, 0.6065], ["N", 0.8317, 0.9977, 0.6077], ["N", 0.6672, 0.1615, 0.6082], ["N", 0.8314, 0.4956, 0.6063], ["N", 0.0026, 0.8306, 0.6066], ["N", 0.9981, 0.3257, 0.6081], ["Ga", 0.1672, 0.6665, 0.5639], ["Ga", 0.3337, 0.9987, 0.564], ["Ga", 0.1663, 0.1667, 0.5633], ["Ga", 0.3329, 0.4985, 0.5643], ["Ga", 0.5002, 0.8328, 0.5645], ["Ga", 0.4996, 0.3333, 0.5634], ["Ga", 0.6656, 0.6663, 0.5636], ["Ga", 0.8327, 0.0002, 0.5644], ["Ga", 0.6672, 0.1653, 0.5645], ["Ga", 0.8331, 0.4993, 0.5631], ["Ga", 0.0013, 0.8336, 0.5635], ["Ga", 0.9995, 0.331, 0.5645], ["N", 0.0, 0.5, 0.5497], ["N", 0.1667, 0.8333, 0.5497], ["N", 0.0, 0.0, 0.5497], ["N", 0.1667, 0.3333, 0.5497], ["N", 0.3333, 0.6667, 0.5497], ["N", 0.3333, 0.1667, 0.5497], ["N", 0.5, 0.5, 0.5497], ["N", 0.6667, 0.8333, 0.5497], ["N", 0.5, 0.0, 0.5497], ["N", 0.6667, 0.3333, 0.5497], ["N", 0.8333, 0.6667, 0.5497], ["N", 0.8333, 0.1667, 0.5497], ["Ga", 0.0, 0.5, 0.5064], ["Ga", 0.1667, 0.8333, 0.5064], ["Ga", 0.0, 0.0, 0.5064], ["Ga", 0.1667, 0.3333, 0.5064], ["Ga", 0.3333, 0.6667, 0.5064], ["Ga", 0.3333, 0.1667, 0.5064], ["Ga", 0.5, 0.5, 0.5064], ["Ga", 0.6667, 0.8333, 0.5064], ["Ga", 0.5, 0.0, 0.5064], ["Ga", 0.6667, 0.3333, 0.5064], ["Ga", 0.8333, 0.6667, 0.5064], ["Ga", 0.8333, 0.1667, 0.5064], ["N", 0.1667, 0.6667, 0.4922], ["N", 0.3333, 1.0, 0.4922], ["N", 0.1667, 0.1667, 0.4922], ["N", 0.3333, 0.5, 0.4922], ["N", 0.5, 0.8333, 0.4922], ["N", 0.5, 0.3333, 0.4922], ["N", 0.6667, 0.6667, 0.4922], ["N", 0.8333, 1.0, 0.4922], ["N", 0.6667, 0.1667, 0.4922], ["N", 0.8333, 0.5, 0.4922], ["N", 0.0, 0.8333, 0.4922], ["N", 1.0, 0.3333, 0.4922], ["Ga", 0.1667, 0.6667, 0.4489], ["Ga", 0.3333, 1.0, 0.4489], ["Ga", 0.1667, 0.1667, 0.4489], ["Ga", 0.3333, 0.5, 0.4489], ["Ga", 0.5, 0.8333, 0.4489], ["Ga", 0.5, 0.3333, 0.4489], ["Ga", 0.6667, 0.6667, 0.4489], ["Ga", 0.8333, 1.0, 0.4489], ["Ga", 0.6667, 0.1667, 0.4489], ["Ga", 0.8333, 0.5, 0.4489], ["Ga", 0.0, 0.8333, 0.4489], ["Ga", 1.0, 0.3333, 0.4489], ["N", 0.0, 0.5, 0.4347], ["N", 0.1667, 0.8333, 0.4347], ["N", 0.0, 0.0, 0.4347], ["N", 0.1667, 0.3333, 0.4347], ["N", 0.3333, 0.6667, 0.4347], ["N", 0.3333, 0.1667, 0.4347], ["N", 0.5, 0.5, 0.4347], ["N", 0.6667, 0.8333, 0.4347], ["N", 0.5, 0.0, 0.4347], ["N", 0.6667, 0.3333, 0.4347], ["N", 0.8333, 0.6667, 0.4347], ["N", 0.8333, 0.1667, 0.4347], ["Ga", 0.0, 0.5, 0.3913], ["Ga", 0.1667, 0.8333, 0.3913], ["Ga", 0.0, 0.0, 0.3913], ["Ga", 0.1667, 0.3333, 0.3913], ["Ga", 0.3333, 0.6667, 0.3913], ["Ga", 0.3333, 0.1667, 0.3913], ["Ga", 0.5, 0.5, 0.3913], ["Ga", 0.6667, 0.8333, 0.3913], ["Ga", 0.5, 0.0, 0.3913], ["Ga", 0.6667, 0.3333, 0.3913], ["Ga", 0.8333, 0.6667, 0.3913], ["Ga", 0.8333, 0.1667, 0.3913], ["N", 0.1667, 0.6667, 0.3772], ["N", 0.3333, 1.0, 0.3772], ["N", 0.1667, 0.1667, 0.3772], ["N", 0.3333, 0.5, 0.3772], ["N", 0.5, 0.8333, 0.3772], ["N", 0.5, 0.3333, 0.3772], ["N", 0.6667, 0.6667, 0.3772], ["N", 0.8333, 1.0, 0.3772], ["N", 0.6667, 0.1667, 0.3772], ["N", 0.8333, 0.5, 0.3772], ["N", 0.0, 0.8333, 0.3772], ["N", 1.0, 0.3333, 0.3772], ["H", 0.3333, 1.0, 0.3546], ["H", 0.1667, 0.1667, 0.3546], ["H", 0.3333, 0.5, 0.3546], ["H", 0.5, 0.8333, 0.3546], ["H", 0.6667, 0.6667, 0.3546], ["H", 0.6667, 0.1667, 0.3546], ["H", 0.8333, 0.5, 0.3546], ["H", 0.0, 0.8333, 0.3546], ["H", 1.0, 0.3333, 0.3546], ["Ga", 0.9938, 0.5037, 0.9993], ["Ga", 0.1688, 0.8381, 0.9999], ["Ga", 0.0043, 0.004, 0.0004], ["Ga", 0.166, 0.3414, 0.0003], ["Ga", 0.3281, 0.6668, 0.0008], ["Ga", 0.3369, 0.1742, 0.001], ["Ga", 0.4984, 0.5061, 0.9984], ["Ga", 0.6727, 0.838, 0.0012], ["Ga", 0.5044, 0.0075, 0.0006], ["Ga", 0.6676, 0.3391, 0.9991], ["Ga", 0.8312, 0.6676, 0.9996], ["Ga", 0.8367, 0.1721, 0.9998], ["N", 0.1635, 0.6704, 0.0143], ["N", 0.3356, 0.0047, 0.0141], ["N", 0.1683, 0.173, 0.0138], ["N", 0.333, 0.5041, 0.0148], ["N", 0.5006, 0.8366, 0.0132], ["N", 0.5019, 0.3399, 0.0141], ["N", 0.6669, 0.6696, 0.0142], ["N", 0.8386, 0.0062, 0.0146], ["N", 0.6698, 0.1724, 0.0139], ["N", 0.8301, 0.5034, 0.0147], ["N", 0.0006, 0.8357, 0.0138], ["N", 0.9991, 0.3389, 0.0144], ["Ga", 0.1658, 0.6669, 0.0573], ["Ga", 0.3335, 0.0003, 0.0575], ["Ga", 0.1669, 0.1677, 0.0573], ["Ga", 0.3338, 0.5003, 0.0575], ["Ga", 0.5, 0.8335, 0.0571], ["Ga", 0.501, 0.3348, 0.0571], ["Ga", 0.6666, 0.6664, 0.0573], ["Ga", 0.8344, 0.0011, 0.0576], ["Ga", 0.6675, 0.168, 0.0573], ["Ga", 0.833, 0.5003, 0.0574], ["Ga", 0.9998, 0.8332, 0.0572], ["Ga", 0.9999, 0.3342, 0.0573], ["N", 0.0, 0.5, 0.0717], ["N", 0.1667, 0.8333, 0.0717], ["N", 0.0, 0.0, 0.0717], ["N", 0.1667, 0.3333, 0.0717], ["N", 0.3333, 0.6667, 0.0717], ["N", 0.3333, 0.1667, 0.0717], ["N", 0.5, 0.5, 0.0717], ["N", 0.6667, 0.8333, 0.0717], ["N", 0.5, 0.0, 0.0717], ["N", 0.6667, 0.3333, 0.0717], ["N", 0.8333, 0.6667, 0.0717], ["N", 0.8333, 0.1667, 0.0717], ["Ga", 0.0, 0.5, 0.115], ["Ga", 0.1667, 0.8333, 0.115], ["Ga", 0.0, 0.0, 0.115], ["Ga", 0.1667, 0.3333, 0.115], ["Ga", 0.3333, 0.6667, 0.115], ["Ga", 0.3333, 0.1667, 0.115], ["Ga", 0.5, 0.5, 0.115], ["Ga", 0.6667, 0.8333, 0.115], ["Ga", 0.5, 0.0, 0.115], ["Ga", 0.6667, 0.3333, 0.115], ["Ga", 0.8333, 0.6667, 0.115], ["Ga", 0.8333, 0.1667, 0.115], ["N", 0.1667, 0.6667, 0.1292], ["N", 0.3333, 1.0, 0.1292], ["N", 0.1667, 0.1667, 0.1292], ["N", 0.3333, 0.5, 0.1292], ["N", 0.5, 0.8333, 0.1292], ["N", 0.5, 0.3333, 0.1292], ["N", 0.6667, 0.6667, 0.1292], ["N", 0.8333, 1.0, 0.1292], ["N", 0.6667, 0.1667, 0.1292], ["N", 0.8333, 0.5, 0.1292], ["N", 0.0, 0.8333, 0.1292], ["N", 1.0, 0.3333, 0.1292], ["Ga", 0.1667, 0.6667, 0.1726], ["Ga", 0.3333, 1.0, 0.1726], ["Ga", 0.1667, 0.1667, 0.1726], ["Ga", 0.3333, 0.5, 0.1726], ["Ga", 0.5, 0.8333, 0.1726], ["Ga", 0.5, 0.3333, 0.1726], ["Ga", 0.6667, 0.6667, 0.1726], ["Ga", 0.8333, 1.0, 0.1726], ["Ga", 0.6667, 0.1667, 0.1726], ["Ga", 0.8333, 0.5, 0.1726], ["Ga", 0.0, 0.8333, 0.1726], ["Ga", 1.0, 0.3333, 0.1726], ["N", 0.0, 0.5, 0.1867], ["N", 0.1667, 0.8333, 0.1867], ["N", 0.0, 0.0, 0.1867], ["N", 0.1667, 0.3333, 0.1867], ["N", 0.3333, 0.6667, 0.1867], ["N", 0.3333, 0.1667, 0.1867], ["N", 0.5, 0.5, 0.1867], ["N", 0.6667, 0.8333, 0.1867], ["N", 0.5, 0.0, 0.1867], ["N", 0.6667, 0.3333, 0.1867], ["N", 0.8333, 0.6667, 0.1867], ["N", 0.8333, 0.1667, 0.1867], ["Ga", 0.0, 0.5, 0.2301], ["Ga", 0.1667, 0.8333, 0.2301], ["Ga", 0.0, 0.0, 0.2301], ["Ga", 0.1667, 0.3333, 0.2301], ["Ga", 0.3333, 0.6667, 0.2301], ["Ga", 0.3333, 0.1667, 0.2301], ["Ga", 0.5, 0.5, 0.2301], ["Ga", 0.6667, 0.8333, 0.2301], ["Ga", 0.5, 0.0, 0.2301], ["Ga", 0.6667, 0.3333, 0.2301], ["Ga", 0.8333, 0.6667, 0.2301], ["Ga", 0.8333, 0.1667, 0.2301], ["N", 0.1667, 0.6667, 0.2443], ["N", 0.3333, 1.0, 0.2443], ["N", 0.1667, 0.1667, 0.2443], ["N", 0.3333, 0.5, 0.2443], ["N", 0.5, 0.8333, 0.2443], ["N", 0.5, 0.3333, 0.2443], ["N", 0.6667, 0.6667, 0.2443], ["N", 0.8333, 1.0, 0.2443], ["N", 0.6667, 0.1667, 0.2443], ["N", 0.8333, 0.5, 0.2443], ["N", 0.0, 0.8333, 0.2443], ["N", 1.0, 0.3333, 0.2443], ["H", 0.3333, 1.0, 0.2669], ["H", 0.1667, 0.1667, 0.2669], ["H", 0.3333, 0.5, 0.2669], ["H", 0.5, 0.8333, 0.2669], ["H", 0.6667, 0.6667, 0.2669], ["H", 0.6667, 0.1667, 0.2669], ["H", 0.8333, 0.5, 0.2669], ["H", 0.0, 0.8333, 0.2669], ["H", 1.0, 0.3333, 0.2669], ["O", 0.2018, 0.037, 0.9045], ["Zr", 0.2557, 0.7343, 0.6901], ["O", 0.3102, 0.6666, 0.96], ["O", 0.9719, 0.8623, 0.8369], ["O", 0.6831, 0.1996, 0.8011], ["O", 0.1763, 0.8675, 0.9582], ["O", 0.0131, 0.0044, 0.9584], ["Zr", 0.0231, 0.6336, 0.7419], ["Y", 0.4, 0.5515, 0.8759], ["O", 0.6581, 0.3363, 0.6611], ["Zr", 0.1883, 0.3028, 0.8124], ["Zr", 0.0503, 0.5439, 0.8066], ["Y", 0.822, 0.2227, 0.8438], ["O", 0.3404, 0.1772, 0.9597], ["O", 0.2011, 0.8113, 0.728], ["O", 0.5057, 0.194, 0.9092], ["O", 0.339, 0.3661, 0.7818], ["O", 0.5602, 0.0929, 0.7247], ["O", 0.831, 0.3717, 0.7128], ["O", 0.5088, 0.4943, 0.6619], ["O", 0.1879, 0.1804, 0.8447], ["Y", 0.4845, 0.1646, 0.6853], ["O", 0.5797, 0.723, 0.8431], ["Zr", 0.4218, 0.3243, 0.749], ["O", 0.8847, 0.8698, 0.908], ["O", 0.2327, 0.5928, 0.8899], ["O", 0.8207, 0.1038, 0.736], ["Zr", 0.9919, 0.8056, 0.9342], ["Y", 0.5028, 0.636, 0.6906], ["O", 0.8626, 0.3489, 0.8897], ["Y", 0.7038, 0.6553, 0.7542], ["O", 0.3677, 0.8847, 0.907], ["O", 0.1467, 0.2929, 0.6633], ["O", 0.8387, 0.1657, 0.9585], ["O", 0.0074, 0.1571, 0.9066], ["O", 0.3333, 0.1821, 0.7165], ["O", 0.1604, 0.3545, 0.9594], ["Y", 0.0065, 0.0122, 0.8717], ["Zr", 0.6646, 0.3847, 0.8081], ["Y", 0.1261, 0.9361, 0.8026], ["Y", 0.1346, 0.5106, 0.9351], ["O", 0.1749, 0.8109, 0.6623], ["O", 0.9991, 0.9877, 0.6608], ["O", 0.6048, 0.0731, 0.8552], ["O", 0.9752, 0.4781, 0.6601], ["O", 0.691, 0.8619, 0.9606], ["O", 0.7208, 0.5235, 0.8889], ["O", 0.6078, 0.3522, 0.7629], ["Zr", 0.8662, 0.8219, 0.6874], ["O", 0.7183, 0.7996, 0.7164], ["O", 0.8095, 0.0003, 0.849], ["Y", 0.7432, 0.2435, 0.753], ["O", 0.0748, 0.6458, 0.8454], ["O", 0.3337, 0.6434, 0.6623], ["O", 0.4454, 0.8023, 0.7123], ["Y", 0.1995, 0.22, 0.9326], ["O", 0.4995, 0.2518, 0.8311], ["Y", 0.7709, 0.7931, 0.8174], ["Zr", 0.4666, 0.0301, 0.8202], ["O", 0.5081, 0.0176, 0.9585], ["O", 0.8277, 0.1543, 0.6668], ["O", 0.668, 0.3404, 0.9583], ["O", 0.5109, 0.5045, 0.7282], ["Zr", 0.8902, 0.5334, 0.876], ["O", 0.0991, 0.2277, 0.7209], ["O", 0.021, 0.9628, 0.7155], ["Zr", 0.8505, 0.0108, 0.9345], ["O", 0.3482, 0.0354, 0.7841], ["O", 0.4948, 0.5144, 0.9585], ["O", 0.5361, 0.7383, 0.8993], ["O", 0.3101, 0.1445, 0.6593], ["O", 0.2372, 0.6163, 0.7884], ["Zr", 0.9635, 0.049, 0.7489], ["O", 0.0921, 0.122, 0.7841], ["O", 0.0635, 0.7253, 0.7827], ["O", 0.8393, 0.6764, 0.9585], ["Y", 0.0031, 0.3285, 0.6936], ["O", 0.3208, 0.4946, 0.8313], ["Zr", 0.8252, 0.4906, 0.6809], ["O", 0.8357, 0.4328, 0.8338], ["Y", 0.3984, 0.9152, 0.7514], ["O", 0.9784, 0.5071, 0.9593], ["O", 0.6854, 0.8257, 0.6633], ["Y", 0.3694, 0.1845, 0.8709], ["O", 0.4894, 0.896, 0.7928], ["Y", 0.6617, 0.9853, 0.6959], ["Zr", 0.2383, 0.7707, 0.8737], ["O", 0.0235, 0.3389, 0.8166], ["O", 0.4051, 0.8063, 0.8468], ["Y", 0.7132, 0.2163, 0.9279], ["O", 0.7266, 0.585, 0.8011], ["O", 0.2851, 0.9659, 0.8449], ["O", 0.8402, 0.6661, 0.6595], ["O", 0.1131, 0.5569, 0.7123], ["Y", 0.5806, 0.4341, 0.9291], ["Zr", 0.1619, 0.141, 0.688], ["Zr", 0.353, 0.0277, 0.9344], ["O", 0.9212, 0.4583, 0.7701], ["Y", 0.4978, 0.8194, 0.9387], ["O", 0.0428, 0.6997, 0.9017], ["Zr", 0.4291, 0.6898, 0.8081], ["Zr", 0.6116, 0.8975, 0.8692], ["O", 0.8713, 0.6484, 0.7174], ["O", 0.5045, 0.9986, 0.6639], ["O", 0.8776, 0.8657, 0.7728], ["O", 0.5788, 0.7082, 0.7823], ["O", 0.3738, 0.3613, 0.8986], ["O", 0.6916, 0.0111, 0.9091]]}, "structure_after_r2scan": {"lattice_angstrom": [[9.567, 5.524, 0.0], [-9.567, 5.524, 0.0], [0.0, 0.0, 45.15]], "sites_fractional": [["Ga", 0.0002, 0.4954, 0.6196], ["Ga", 0.1679, 0.8289, 0.6221], ["Ga", 0.9992, 0.9967, 0.6197], ["Ga", 0.1657, 0.3264, 0.6228], ["Ga", 0.3324, 0.658, 0.6214], ["Ga", 0.3294, 0.1606, 0.619], ["Ga", 0.5001, 0.4946, 0.6223], ["Ga", 0.6683, 0.8292, 0.6222], ["Ga", 0.4996, 0.9949, 0.6225], ["Ga", 0.6634, 0.3289, 0.6192], ["Ga", 0.833, 0.6657, 0.6181], ["Ga", 0.832, 0.1623, 0.6253], ["N", 0.1673, 0.6619, 0.6071], ["N", 0.334, 0.9945, 0.6071], ["N", 0.1642, 0.1627, 0.6062], ["N", 0.3311, 0.4918, 0.6075], ["N", 0.5, 0.8283, 0.6083], ["N", 0.4976, 0.3283, 0.6064], ["N", 0.6654, 0.6637, 0.6065], ["N", 0.8319, 0.9983, 0.6079], ["N", 0.6676, 0.1627, 0.6081], ["N", 0.8322, 0.4966, 0.6066], ["N", 0.003, 0.8313, 0.6067], ["N", 0.9983, 0.3265, 0.6083], ["Ga", 0.1673, 0.6665, 0.564], ["Ga", 0.3337, 0.9989, 0.564], ["Ga", 0.1663, 0.1669, 0.5635], ["Ga", 0.3328, 0.4985, 0.5644], ["Ga", 0.5002, 0.8329, 0.5646], ["Ga", 0.4996, 0.3334, 0.5636], ["Ga", 0.6657, 0.6665, 0.5637], ["Ga", 0.8327, 0.0003, 0.5645], ["Ga", 0.6672, 0.1655, 0.5645], ["Ga", 0.8332, 0.4995, 0.5633], ["Ga", 0.0014, 0.8337, 0.5636], ["Ga", 0.9996, 0.3312, 0.5647], ["N", 0.0, 0.5, 0.5497], ["N", 0.1667, 0.8333, 0.5497], ["N", 0.0, 0.0, 0.5497], ["N", 0.1667, 0.3333, 0.5497], ["N", 0.3333, 0.6667, 0.5497], ["N", 0.3333, 0.1667, 0.5497], ["N", 0.5, 0.5, 0.5497], ["N", 0.6667, 0.8333, 0.5497], ["N", 0.5, 0.0, 0.5497], ["N", 0.6667, 0.3333, 0.5497], ["N", 0.8333, 0.6667, 0.5497], ["N", 0.8333, 0.1667, 0.5497], ["Ga", 0.0, 0.5, 0.5064], ["Ga", 0.1667, 0.8333, 0.5064], ["Ga", 0.0, 0.0, 0.5064], ["Ga", 0.1667, 0.3333, 0.5064], ["Ga", 0.3333, 0.6667, 0.5064], ["Ga", 0.3333, 0.1667, 0.5064], ["Ga", 0.5, 0.5, 0.5064], ["Ga", 0.6667, 0.8333, 0.5064], ["Ga", 0.5, 0.0, 0.5064], ["Ga", 0.6667, 0.3333, 0.5064], ["Ga", 0.8333, 0.6667, 0.5064], ["Ga", 0.8333, 0.1667, 0.5064], ["N", 0.1667, 0.6667, 0.4922], ["N", 0.3333, 1.0, 0.4922], ["N", 0.1667, 0.1667, 0.4922], ["N", 0.3333, 0.5, 0.4922], ["N", 0.5, 0.8333, 0.4922], ["N", 0.5, 0.3333, 0.4922], ["N", 0.6667, 0.6667, 0.4922], ["N", 0.8333, 1.0, 0.4922], ["N", 0.6667, 0.1667, 0.4922], ["N", 0.8333, 0.5, 0.4922], ["N", 0.0, 0.8333, 0.4922], ["N", 1.0, 0.3333, 0.4922], ["Ga", 0.1667, 0.6667, 0.4489], ["Ga", 0.3333, 1.0, 0.4489], ["Ga", 0.1667, 0.1667, 0.4489], ["Ga", 0.3333, 0.5, 0.4489], ["Ga", 0.5, 0.8333, 0.4489], ["Ga", 0.5, 0.3333, 0.4489], ["Ga", 0.6667, 0.6667, 0.4489], ["Ga", 0.8333, 1.0, 0.4489], ["Ga", 0.6667, 0.1667, 0.4489], ["Ga", 0.8333, 0.5, 0.4489], ["Ga", 0.0, 0.8333, 0.4489], ["Ga", 1.0, 0.3333, 0.4489], ["N", 0.0, 0.5, 0.4347], ["N", 0.1667, 0.8333, 0.4347], ["N", 0.0, 0.0, 0.4347], ["N", 0.1667, 0.3333, 0.4347], ["N", 0.3333, 0.6667, 0.4347], ["N", 0.3333, 0.1667, 0.4347], ["N", 0.5, 0.5, 0.4347], ["N", 0.6667, 0.8333, 0.4347], ["N", 0.5, 0.0, 0.4347], ["N", 0.6667, 0.3333, 0.4347], ["N", 0.8333, 0.6667, 0.4347], ["N", 0.8333, 0.1667, 0.4347], ["Ga", 0.0, 0.5, 0.3913], ["Ga", 0.1667, 0.8333, 0.3913], ["Ga", 0.0, 0.0, 0.3913], ["Ga", 0.1667, 0.3333, 0.3913], ["Ga", 0.3333, 0.6667, 0.3913], ["Ga", 0.3333, 0.1667, 0.3913], ["Ga", 0.5, 0.5, 0.3913], ["Ga", 0.6667, 0.8333, 0.3913], ["Ga", 0.5, 0.0, 0.3913], ["Ga", 0.6667, 0.3333, 0.3913], ["Ga", 0.8333, 0.6667, 0.3913], ["Ga", 0.8333, 0.1667, 0.3913], ["N", 0.1667, 0.6667, 0.3772], ["N", 0.3333, 1.0, 0.3772], ["N", 0.1667, 0.1667, 0.3772], ["N", 0.3333, 0.5, 0.3772], ["N", 0.5, 0.8333, 0.3772], ["N", 0.5, 0.3333, 0.3772], ["N", 0.6667, 0.6667, 0.3772], ["N", 0.8333, 1.0, 0.3772], ["N", 0.6667, 0.1667, 0.3772], ["N", 0.8333, 0.5, 0.3772], ["N", 0.0, 0.8333, 0.3772], ["N", 1.0, 0.3333, 0.3772], ["H", 0.3333, 1.0, 0.3546], ["H", 0.1667, 0.1667, 0.3546], ["H", 0.3333, 0.5, 0.3546], ["H", 0.5, 0.8333, 0.3546], ["H", 0.6667, 0.6667, 0.3546], ["H", 0.6667, 0.1667, 0.3546], ["H", 0.8333, 0.5, 0.3546], ["H", 0.0, 0.8333, 0.3546], ["H", 1.0, 0.3333, 0.3546], ["Ga", 0.9942, 0.5035, 0.9994], ["Ga", 0.1685, 0.8382, 0.9999], ["Ga", 0.0042, 0.0041, 0.0004], ["Ga", 0.1666, 0.3414, 0.0005], ["Ga", 0.3283, 0.6666, 0.0009], ["Ga", 0.3372, 0.1743, 0.0009], ["Ga", 0.4989, 0.506, 0.9988], ["Ga", 0.6728, 0.838, 0.0011], ["Ga", 0.5041, 0.0073, 0.0007], ["Ga", 0.6679, 0.339, 0.9993], ["Ga", 0.8322, 0.6683, 0.9999], ["Ga", 0.8367, 0.172, 0.9999], ["N", 0.1638, 0.6708, 0.0143], ["N", 0.3356, 0.0048, 0.0141], ["N", 0.1688, 0.1729, 0.0138], ["N", 0.3336, 0.5042, 0.0149], ["N", 0.501, 0.8367, 0.0132], ["N", 0.5022, 0.3397, 0.0142], ["N", 0.6677, 0.6701, 0.0143], ["N", 0.8386, 0.0062, 0.0146], ["N", 0.6698, 0.1722, 0.014], ["N", 0.8307, 0.5035, 0.0148], ["N", 0.0012, 0.8364, 0.014], ["N", 0.9994, 0.3386, 0.0145], ["Ga", 0.1657, 0.6669, 0.0573], ["Ga", 0.3334, 0.0004, 0.0574], ["Ga", 0.1669, 0.1677, 0.0573], ["Ga", 0.3338, 0.5003, 0.0576], ["Ga", 0.5, 0.8336, 0.0571], ["Ga", 0.501, 0.3348, 0.0572], ["Ga", 0.6667, 0.6664, 0.0573], ["Ga", 0.8344, 0.0012, 0.0576], ["Ga", 0.6676, 0.168, 0.0573], ["Ga", 0.833, 0.5004, 0.0574], ["Ga", 0.9999, 0.8333, 0.0573], ["Ga", 0.9999, 0.3342, 0.0573], ["N", 0.0, 0.5, 0.0717], ["N", 0.1667, 0.8333, 0.0717], ["N", 0.0, 0.0, 0.0717], ["N", 0.1667, 0.3333, 0.0717], ["N", 0.3333, 0.6667, 0.0717], ["N", 0.3333, 0.1667, 0.0717], ["N", 0.5, 0.5, 0.0717], ["N", 0.6667, 0.8333, 0.0717], ["N", 0.5, 0.0, 0.0717], ["N", 0.6667, 0.3333, 0.0717], ["N", 0.8333, 0.6667, 0.0717], ["N", 0.8333, 0.1667, 0.0717], ["Ga", 0.0, 0.5, 0.115], ["Ga", 0.1667, 0.8333, 0.115], ["Ga", 0.0, 0.0, 0.115], ["Ga", 0.1667, 0.3333, 0.115], ["Ga", 0.3333, 0.6667, 0.115], ["Ga", 0.3333, 0.1667, 0.115], ["Ga", 0.5, 0.5, 0.115], ["Ga", 0.6667, 0.8333, 0.115], ["Ga", 0.5, 0.0, 0.115], ["Ga", 0.6667, 0.3333, 0.115], ["Ga", 0.8333, 0.6667, 0.115], ["Ga", 0.8333, 0.1667, 0.115], ["N", 0.1667, 0.6667, 0.1292], ["N", 0.3333, 1.0, 0.1292], ["N", 0.1667, 0.1667, 0.1292], ["N", 0.3333, 0.5, 0.1292], ["N", 0.5, 0.8333, 0.1292], ["N", 0.5, 0.3333, 0.1292], ["N", 0.6667, 0.6667, 0.1292], ["N", 0.8333, 1.0, 0.1292], ["N", 0.6667, 0.1667, 0.1292], ["N", 0.8333, 0.5, 0.1292], ["N", 0.0, 0.8333, 0.1292], ["N", 1.0, 0.3333, 0.1292], ["Ga", 0.1667, 0.6667, 0.1726], ["Ga", 0.3333, 1.0, 0.1726], ["Ga", 0.1667, 0.1667, 0.1726], ["Ga", 0.3333, 0.5, 0.1726], ["Ga", 0.5, 0.8333, 0.1726], ["Ga", 0.5, 0.3333, 0.1726], ["Ga", 0.6667, 0.6667, 0.1726], ["Ga", 0.8333, 1.0, 0.1726], ["Ga", 0.6667, 0.1667, 0.1726], ["Ga", 0.8333, 0.5, 0.1726], ["Ga", 0.0, 0.8333, 0.1726], ["Ga", 1.0, 0.3333, 0.1726], ["N", 0.0, 0.5, 0.1867], ["N", 0.1667, 0.8333, 0.1867], ["N", 0.0, 0.0, 0.1867], ["N", 0.1667, 0.3333, 0.1867], ["N", 0.3333, 0.6667, 0.1867], ["N", 0.3333, 0.1667, 0.1867], ["N", 0.5, 0.5, 0.1867], ["N", 0.6667, 0.8333, 0.1867], ["N", 0.5, 0.0, 0.1867], ["N", 0.6667, 0.3333, 0.1867], ["N", 0.8333, 0.6667, 0.1867], ["N", 0.8333, 0.1667, 0.1867], ["Ga", 0.0, 0.5, 0.2301], ["Ga", 0.1667, 0.8333, 0.2301], ["Ga", 0.0, 0.0, 0.2301], ["Ga", 0.1667, 0.3333, 0.2301], ["Ga", 0.3333, 0.6667, 0.2301], ["Ga", 0.3333, 0.1667, 0.2301], ["Ga", 0.5, 0.5, 0.2301], ["Ga", 0.6667, 0.8333, 0.2301], ["Ga", 0.5, 0.0, 0.2301], ["Ga", 0.6667, 0.3333, 0.2301], ["Ga", 0.8333, 0.6667, 0.2301], ["Ga", 0.8333, 0.1667, 0.2301], ["N", 0.1667, 0.6667, 0.2443], ["N", 0.3333, 1.0, 0.2443], ["N", 0.1667, 0.1667, 0.2443], ["N", 0.3333, 0.5, 0.2443], ["N", 0.5, 0.8333, 0.2443], ["N", 0.5, 0.3333, 0.2443], ["N", 0.6667, 0.6667, 0.2443], ["N", 0.8333, 1.0, 0.2443], ["N", 0.6667, 0.1667, 0.2443], ["N", 0.8333, 0.5, 0.2443], ["N", 0.0, 0.8333, 0.2443], ["N", 1.0, 0.3333, 0.2443], ["H", 0.3333, 1.0, 0.2669], ["H", 0.1667, 0.1667, 0.2669], ["H", 0.3333, 0.5, 0.2669], ["H", 0.5, 0.8333, 0.2669], ["H", 0.6667, 0.6667, 0.2669], ["H", 0.6667, 0.1667, 0.2669], ["H", 0.8333, 0.5, 0.2669], ["H", 0.0, 0.8333, 0.2669], ["H", 1.0, 0.3333, 0.2669], ["O", 0.2013, 0.0362, 0.9047], ["Zr", 0.2511, 0.7298, 0.6901], ["O", 0.3111, 0.6658, 0.9602], ["O", 0.9723, 0.863, 0.8369], ["O", 0.681, 0.198, 0.8011], ["O", 0.1756, 0.8677, 0.9583], ["O", 0.0125, 0.0058, 0.9585], ["Zr", 0.0211, 0.6324, 0.7422], ["Y", 0.4005, 0.551, 0.8759], ["O", 0.6598, 0.3386, 0.6612], ["Zr", 0.1881, 0.3044, 0.8127], ["Zr", 0.0477, 0.5423, 0.8068], ["Y", 0.8203, 0.2219, 0.8443], ["O", 0.3412, 0.1779, 0.9596], ["O", 0.197, 0.8098, 0.7275], ["O", 0.5047, 0.1928, 0.9094], ["O", 0.3409, 0.3665, 0.7824], ["O", 0.5604, 0.0931, 0.7247], ["O", 0.8303, 0.3748, 0.7131], ["O", 0.5111, 0.4997, 0.6619], ["O", 0.188, 0.182, 0.845], ["Y", 0.4866, 0.1664, 0.6855], ["O", 0.5797, 0.7227, 0.8431], ["Zr", 0.4188, 0.3242, 0.749], ["O", 0.8857, 0.8707, 0.908], ["O", 0.2342, 0.5935, 0.8902], ["O", 0.8252, 0.1106, 0.7351], ["Zr", 0.9922, 0.805, 0.9339], ["Y", 0.5014, 0.6373, 0.6911], ["O", 0.8615, 0.3476, 0.8899], ["Y", 0.7014, 0.6564, 0.7544], ["O", 0.3675, 0.8841, 0.9069], ["O", 0.1453, 0.2924, 0.6636], ["O", 0.8368, 0.1641, 0.9587], ["O", 0.0066, 0.1573, 0.9067], ["O", 0.3332, 0.1797, 0.7166], ["O", 0.1619, 0.3539, 0.9597], ["Y", 0.0067, 0.0131, 0.8716], ["Zr", 0.6647, 0.3855, 0.8076], ["Y", 0.125, 0.9369, 0.8022], ["Y", 0.1365, 0.5093, 0.9351], ["O", 0.1753, 0.8111, 0.6623], ["O", 0.999, 0.9873, 0.661], ["O", 0.6024, 0.0718, 0.8551], ["O", 0.9789, 0.4814, 0.6607], ["O", 0.6904, 0.8613, 0.9606], ["O", 0.7227, 0.5235, 0.8903], ["O", 0.6045, 0.3511, 0.7627], ["Zr", 0.8656, 0.8222, 0.6877], ["O", 0.7183, 0.8022, 0.7167], ["O", 0.8087, 0.0003, 0.8494], ["Y", 0.7414, 0.2443, 0.753], ["O", 0.0744, 0.6442, 0.8455], ["O", 0.3315, 0.6418, 0.6624], ["O", 0.4424, 0.8035, 0.7119], ["Y", 0.1987, 0.2193, 0.9324], ["O", 0.5019, 0.2562, 0.8313], ["Y", 0.7708, 0.7942, 0.8175], ["Zr", 0.467, 0.0323, 0.8196], ["O", 0.5056, 0.0155, 0.9587], ["O", 0.8271, 0.1558, 0.6668], ["O", 0.6673, 0.3387, 0.9586], ["O", 0.5082, 0.5058, 0.7285], ["Zr", 0.8897, 0.5322, 0.8763], ["O", 0.1035, 0.2294, 0.7212], ["O", 0.0205, 0.9641, 0.7157], ["Zr", 0.8499, 0.0102, 0.9344], ["O", 0.3472, 0.0385, 0.7838], ["O", 0.4958, 0.5137, 0.9589], ["O", 0.5361, 0.738, 0.8992], ["O", 0.3125, 0.1475, 0.6595], ["O", 0.2336, 0.6086, 0.7887], ["Zr", 0.9643, 0.0508, 0.7489], ["O", 0.091, 0.1235, 0.7842], ["O", 0.0666, 0.7263, 0.7828], ["O", 0.8431, 0.679, 0.9589], ["Y", 0.0001, 0.3251, 0.6945], ["O", 0.3219, 0.4943, 0.8315], ["Zr", 0.8268, 0.493, 0.6808], ["O", 0.8335, 0.432, 0.8341], ["Y", 0.3943, 0.917, 0.751], ["O", 0.9809, 0.5055, 0.9595], ["O", 0.6846, 0.8272, 0.6636], ["Y", 0.3699, 0.1844, 0.8708], ["O", 0.4819, 0.8938, 0.7924], ["Y", 0.6613, 0.9864, 0.6959], ["Zr", 0.2381, 0.77, 0.8735], ["O", 0.0216, 0.3382, 0.8171], ["O", 0.4038, 0.8032, 0.8466], ["Y", 0.7127, 0.2158, 0.9277], ["O", 0.7257, 0.5859, 0.801], ["O", 0.2871, 0.9677, 0.8449], ["O", 0.8411, 0.6678, 0.6596], ["O", 0.112, 0.5538, 0.7135], ["Y", 0.5768, 0.4298, 0.9294], ["Zr", 0.1627, 0.1409, 0.6882], ["Zr", 0.352, 0.0264, 0.9343], ["O", 0.915, 0.4585, 0.7708], ["Y", 0.4974, 0.8186, 0.9385], ["O", 0.0432, 0.6999, 0.9016], ["Zr", 0.427, 0.6895, 0.8082], ["Zr", 0.6099, 0.8965, 0.8691], ["O", 0.8701, 0.6495, 0.7176], ["O", 0.5073, 0.0025, 0.6637], ["O", 0.8794, 0.8672, 0.7729], ["O", 0.5804, 0.7126, 0.7826], ["O", 0.3733, 0.3602, 0.8989], ["O", 0.69, 0.0101, 0.9092]]}, "definitions": "The barrier for holes is the channel's valence edge less the insulator's, and that for electrons is the insulator's conduction edge less the channel's. By our own rule, the glass's valence edge passes over one filled level for every 20 anions, which in oxides usually puts it 0.2 to 0.7 eV under the highest, and with nitrogen can put it further. Its conduction edge passes over up to as many empty levels that are spread over fewer than ten atoms.", "run_times": ["r²SCAN and HSE06 on the channel's crystal (4 atoms): 11 s on 16 vCPUs (Intel Xeon).", "melt, quench and vibrations of the glass with PET-MAD, 6 runs (99 atoms): 1,968 to 2,516 s each on 4 vCPUs (AMD EPYC).", "r²SCAN relaxation of the glass in the DFT code, 6 runs (99 atoms): 97 to 996 s each on 16 vCPUs (AMD EPYC, Intel Xeon).", "levels of the glass in the DFT code, once with HSE06 and twice with dielectric-dependent PBE0, 6 runs (99 atoms): 216 to 471 s each on 16 vCPUs (AMD EPYC, Intel Xeon).", "melt and quench of the insulator on the channel with PET-MAD, 10 runs (276 atoms): 703 to 1,451 s each on 16 vCPUs (AMD EPYC, Intel Xeon).", "r²SCAN relaxation of the stack in the DFT code, 10 runs (366 atoms): 342 to 934 s each on 16 vCPUs (AMD EPYC, Intel Xeon)."]}